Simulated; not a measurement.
{"formula": "YAl3C3", "space_group": "P6_3/mmc", "property": "band gap under pressure", "method": {"name": "r²SCAN, from cells of slightly less and more volume with the shape and atoms relaxed, at 0 K", "program": "dft", "known_error": "In our tests of r²SCAN on nine mostly stiff crystals without moments, the gap's dE/d ln V was on average 1.0 eV from the measured one and its dE/dP 7 meV per GPa, though a soft crystal's error per GPa can be many times that."}, "notes": ["The remaining notes are on the crystal's structure and ground state.", "In an intermetallic compound, boride, carbide or silicide of a transition metal, the gap in r²SCAN can be too wide as well as too narrow."], "values": {"gap_slope_with_pressure_meV_per_GPa": -9.1, "gap_slope_with_log_volume_eV": 1.53, "least_direct_gap_slope_with_log_volume_eV": 1.7, "hydrostatic_bulk_modulus_GPa": 167}, "structure": {"cell": {"a": 3.421, "c": 17.275}, "sites": [["Y", "2a", 0, 0, 0], ["Al", "2c", "1/3", "2/3", 0.25], ["Al", "4f", "1/3", "2/3", 0.6342], ["C", "2d", "1/3", "2/3", 0.75], ["C", "4f", "1/3", "2/3", 0.0935]], "relaxed_in": "r²SCAN", "starting_structure": "a calculated one from the Materials Project"}, "ground_state": {"method": "r²SCAN", "program": "dft", "energy_above_hull_meV_per_atom": 0, "band_gap_eV": 0.22, "magnetic_order": "none"}, "notes_on_the_results": {"notes": ["With 1% less and more volume (steps of 0.01 in ln V), and the shape and atoms relaxed, the pressure changes by +1.71 and −1.64 GPa, which is a bulk modulus of 167 GPa. Each 1% of volume changes a by 0.32% and c by 0.36%.", "The r²SCAN gap changes by −15 meV when squeezed and by +15 meV when stretched, so dE/d ln V is 1.53 eV and dE/dP is −9.1 meV per GPa.", "The least direct gap changes by −17 meV when squeezed and by +17 meV when stretched, so its dE/d ln V is 1.70 eV and its dE/dP is −10.2 meV per GPa."]}, "run_times": {"this_property": ["r²SCAN relaxation in a fixed cell, 5 runs (14 atoms, 363 k-points): from 4 s (1 step) to 8 s (2 steps) on 16 vCPUs, summing to 31 s.", "r²SCAN single point with band energies, 2 runs (14 atoms, 162 k-points, bands at 97 k-points): 4 to 7 s each on 16 vCPUs.", "r²SCAN single point with band energies (14 atoms, 162 k-points, bands at 79 k-points): 10 s on 4 vCPUs (AMD EPYC).", "Together these used 12 vCPU-minutes."]}}